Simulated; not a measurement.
{"formula": "Ba5Nb2O10", "space_group": "Cmc2_1", "property": "lattice thermal conductivity", "of": {"temperature_K": 300}, "method": {"name": "harmonic phonons by finite displacements in r²SCAN", "program": "Our DFT code for the forces and phonopy 4.13 for the interpolation, with our own scripts for the force constants and sums", "known_error": "In our tests of r²SCAN, 11 of 136 crystals with a measured structure had an imaginary mode, and in 7 crystals whose lowest mode was at 20i to 73i cm⁻¹, VASP's lay within 9 cm⁻¹ of it."}, "notes": ["Wavevectors q are in the reciprocal axes of the conventional cell. After ≡ comes the shortest equivalent one.", "The remaining notes are on the crystal's structure and ground state.", "In a wide-gap oxide of Ti, V, Nb, Ta, Mo or W, the gap in r²SCAN is typically 0 to 15% below the measured edge of absorption, by our tests."], "caution": "Some of these results are doubtful; see the notes after them.", "values": {"conductivity_W_per_m_K": null}, "structure": {"cell": {"a": 6.045, "b": 10.602, "c": 18.196}, "sites": [["Ba", "4a", 0, -0.0048, 0], ["Ba", "4a", 0, 0.0039, 0.2698], ["Ba", "4a", 0, 0.3111, 0.6572], ["Ba", "4a", 0, 0.3244, 0.8837], ["Ba", "4a", 0, 0.3476, 0.1123], ["Nb", "4a", 0, 0.3408, 0.4664], ["Nb", "4a", 0, 0.3357, 0.3053], ["O", "4a", 0, 0.071, 0.6358], ["O", "4a", 0, 0.1931, 0.397], ["O", "4a", 0, 0.477, 0.2432], ["O", "4a", 0, 0.5127, 0.503], ["O", "8b", 0.2218, 0.4071, 0.3807], ["O", "8b", 0.2289, 0.2373, 0.2602], ["O", "8b", 0.2398, 0.2848, 0.5247]], "relaxed_in": "r²SCAN", "starting_structure": "a calculated one from the Materials Project"}, "ground_state": {"method": "r²SCAN", "program": "our DFT code", "energy_above_hull_meV_per_atom": 17, "magnetic_order": "none"}, "notes_on_the_results": {"notes": ["No conductivity was calculated, since the Boltzmann equation needs every phonon to be real.", "There are imaginary modes at 6 of the 6 wavevectors that were calculated. The lowest calculated mode is 77i cm⁻¹ at the zone-boundary point q = (1, 0, 0) ≡ (0, 1, 0). It has 65% of its kinetic energy on O and 33% on Ba, and moves the atoms mostly along a. O moves furthest. So the crystal would distort at 0 K, unless zero-point motion prevents it. Heat can make such a structure stable, which harmonic phonons can't show."]}, "run_times": {"this_property": ["Our DFT code, r²SCAN single point, 259 runs: from 22 s (34 atoms, 64 k-points) to 3.3 min (68 atoms, 32 k-points) on 16 vCPUs, summing to 5.3 h.", "Our DFT code, r²SCAN DFPT permittivity and Born charges with their ground state (34 atoms, 24 k-points, further k-points of its own for the field's response): 39 s on 16 vCPUs (AMD EPYC).", "phonopy, phonon spectrum and thermal properties from given force constants (34 atoms): 18 s on 4 vCPUs (Intel Xeon).", "phonopy, phonon density of states from given force constants (34 atoms): 3 s on 4 vCPUs (Intel Xeon).", "Together these used 85 vCPU-hours."]}}